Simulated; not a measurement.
{"formula": "C16H15NO2", "space_group": "P1", "property": "relaxed structure and formation energy", "method": {"name": "r²SCAN+rVV10", "program": "dft", "known_error": "On molecular and organic crystals with hydrogen in our tests, none with a Hubbard U, it put 14 formation energies 0.1 eV per atom below their measured enthalpies, and made volumes 5% too small, on average. Its competing phases and elements may have used any of our builds. Put on one zero, their energies agreed within 0.13 meV per atom in nine of ten, but about one magnetic run in fifty ended in another state."}, "notes": ["The hull is built from a list of measured and predicted phases of these elements, in the same method. Most of those were relaxed by a learned potential and then loosely by DFT, which in a few left the potential's cell as it was.", "The formation energy leaves out zero-point energy, which matters with so much hydrogen, and in our tests those of compounds rich in N–H bonds lay 0.06 to 0.19 eV per atom below their measured enthalpies.", "The cohesive energy is relative to free atoms, and not to free molecules.", "An organic compound can lie far above the hull and still keep, since its bonds change only over high barriers.", "The groups are judged by their atoms' distances, and leave out bonds to metals.", "A label such as C1 counts that element's sites, in the structure's order.", "The formation energy is relative to graphite, H₂ molecules, O₂ molecules and N₂ molecules.", "Our list of phases has no other structure of this formula, so none was compared.", "In a crystal of molecules, the gap in r²SCAN+rVV10 was typically 35 to 45% narrower than by G₀W₀ in our tests."], "structure": {"cell": {"a": 8.507, "b": 9.556, "c": 9.701, "alpha": 92.82, "beta": 113.85, "gamma": 115.69}, "sites": [["C", "1a", 0, 0, 0], ["C", "1a", 0.0242, 0.3137, 0.5006], ["C", "1a", 0.0554, 0.8526, 0.5467], ["C", "1a", 0.0342, 0.5454, 0.0518], ["C", "1a", 0.0467, 0.0712, 0.8755], ["C", "1a", 0.1864, 0.5323, 0.1961], ["C", "1a", 0.2697, 0.049, 0.2589], ["C", "1a", 0.4385, 0.1749, 0.4141], ["C", "1a", 0.4477, 0.7338, 0.6005], ["C", "1a", 0.4537, 0.6518, 0.4652], ["C", "1a", 0.4381, 0.9127, 0.9562], ["C", "1a", 0.487, 0.4434, 0.0355], ["C", "1a", 0.5006, 0.4284, 0.8976], ["C", "1a", 0.5194, 0.8185, 0.0219], ["C", "1a", 0.5428, 0.041, 0.9095], ["C", "1a", 0.6401, 0.2161, 0.4457], ["C", "1a", 0.6527, 0.4926, 0.1798], ["C", "1a", 0.6629, 0.7227, 0.4887], ["C", "1a", 0.6755, 0.1821, 0.3228], ["C", "1a", 0.6801, 0.4653, 0.9045], ["C", "1a", 0.7023, 0.8506, 0.0378], ["C", "1a", 0.7426, 0.8479, 0.4273], ["C", "1a", 0.7258, 0.0724, 0.925], ["C", "1a", 0.7819, 0.6633, 0.5793], ["C", "1a", 0.799, 0.3003, 0.5964], ["C", "1a", 0.8058, 0.9758, 0.9872], ["C", "1a", 0.8322, 0.5259, 0.187], ["C", "1a", 0.8473, 0.5137, 0.0493], ["C", "1a", 0.867, 0.2312, 0.35], ["C", "1a", 0.9376, 0.9119, 0.4555], ["C", "1a", 0.977, 0.7277, 0.6088], ["C", "1a", 0.9902, 0.349, 0.6236], ["H", "1a", 0.0666, 0.6799, 0.6802], ["H", "1a", 0.0638, 0.1917, 0.8858], ["H", "1a", 0.1119, 0.4163, 0.7407], ["H", "1a", 0.1731, 0.3487, 0.5213], ["H", "1a", 0.2075, 0.9037, 0.569], ["H", "1a", 0.1842, 0.0804, 0.8874], ["H", "1a", 0.1917, 0.2165, 0.1881], ["H", "1a", 0.3114, 0.765, 0.3126], ["H", "1a", 0.2971, 0.6775, 0.5851], ["H", "1a", 0.294, 0.8855, 0.9425], ["H", "1a", 0.3476, 0.4172, 1.0313], ["H", "1a", 0.3974, 0.5234, 0.4578], ["H", "1a", 0.371, 0.3862, 0.7846], ["H", "1a", 0.438, 0.7188, 0.0584], ["H", "1a", 0.5005, 0.8619, 0.6076], ["H", "1a", 0.4818, 0.1164, 0.8595], ["H", "1a", 0.5434, 0.725, 0.7116], ["H", "1a", 0.5539, 0.1189, 0.2052], ["H", "1a", 0.6425, 0.5051, 0.287], ["H", "1a", 0.6523, 0.8951, 0.3556], ["H", "1a", 0.7195, 0.5638, 0.625], ["H", "1a", 0.6919, 0.4537, 0.7981], ["H", "1a", 0.765, 0.7763, 0.0883], ["H", "1a", 0.7715, 0.3277, 0.691], ["H", "1a", 0.8048, 0.1715, 0.8865], ["H", "1a", 0.8937, 0.206, 0.2539], ["H", "1a", 0.9603, 0.563, 0.2999], ["H", "1a", 0.9279, -0.005, 0.7587], ["H", "1a", 0.9982, 1.0087, 0.4066], ["H", "1a", 0.9931, 0.8828, 0.9913], ["O", "1a", 0.0636, 0.562, 0.939], ["O", "1a", 0.1751, 0.3983, 0.1865], ["O", "1a", 0.2434, 0.9101, 0.2382], ["O", "1a", 0.4005, 0.2314, 0.5042], ["N", "1a", 0.1629, 0.1011, 0.1569], ["N", "1a", 0.3175, 0.6607, 0.3188]], "relaxed_in": "r²SCAN+rVV10", "before_relaxation": {"source": "a measured one from the Crystallography Open Database", "space_group": "P1", "cell": {"a": 8.593, "b": 9.761, "c": 10.054, "alpha": 93.32, "beta": 114.45, "gamma": 113.75}, "sites": [["C", "1a", 0, 0, 0], ["C", "1a", 0.0008, 0.2972, 0.4891], ["C", "1a", 0.0251, 0.8319, 0.5257], ["C", "1a", 0.0395, 0.5324, 0.047], ["C", "1a", 0.0501, 0.0717, 0.8838], ["C", "1a", 0.1865, 0.5243, 0.1908], ["C", "1a", 0.2628, 0.0442, 0.2516], ["C", "1a", 0.4278, 0.1632, 0.402], ["C", "1a", 0.4427, 0.7464, 0.5756], ["C", "1a", 0.4451, 0.6533, 0.4508], ["C", "1a", 0.4466, 0.9181, 0.941], ["C", "1a", 0.4958, 0.4516, 0.001], ["C", "1a", 0.5228, 0.4453, 0.8791], ["C", "1a", 0.5244, 0.8281, 0.0025], ["C", "1a", 0.5447, 0.0404, 0.899], ["C", "1a", 0.626, 0.2049, 0.4313], ["C", "1a", 0.6441, 0.4832, 0.1422], ["C", "1a", 0.6461, 0.7141, 0.471], ["C", "1a", 0.6657, 0.1779, 0.3163], ["C", "1a", 0.7009, 0.4754, 0.894], ["C", "1a", 0.7025, 0.8578, 0.0225], ["C", "1a", 0.7241, 0.834, 0.4161], ["C", "1a", 0.7291, 0.0714, 0.9209], ["C", "1a", 0.7627, 0.6522, 0.5518], ["C", "1a", 0.7807, 0.2807, 0.5784], ["C", "1a", 0.8067, 0.9777, 0.982], ["C", "1a", 0.8232, 0.5101, 0.159], ["C", "1a", 0.8519, 0.5064, 0.0331], ["C", "1a", 0.8527, 0.2243, 0.3443], ["C", "1a", 0.9135, 0.893, 0.4457], ["C", "1a", 0.9502, 0.7101, 0.5803], ["C", "1a", 0.9644, 0.3232, 0.6051], ["H", "1a", 0.0266, 0.6673, 0.6363], ["H", "1a", 0.0574, 0.1728, 0.8938], ["H", "1a", 0.0664, 0.3706, 0.7036], ["H", "1a", 0.1277, 0.3294, 0.5088], ["H", "1a", 0.1525, 0.8719, 0.544], ["H", "1a", 0.1727, 0.081, 0.9006], ["H", "1a", 0.1809, 0.1991, 0.1854], ["H", "1a", 0.2829, 0.7381, 0.2814], ["H", "1a", 0.3128, 0.7049, 0.5607], ["H", "1a", 0.3243, 0.8969, 0.9267], ["H", "1a", 0.3757, 0.4344, 0.9894], ["H", "1a", 0.4023, 0.5462, 0.4591], ["H", "1a", 0.4198, 0.4202, 0.7832], ["H", "1a", 0.4566, 0.7454, 0.0316], ["H", "1a", 0.4888, 0.8531, 0.5728], ["H", "1a", 0.4901, 0.1026, 0.8563], ["H", "1a", 0.525, 0.7403, 0.6724], ["H", "1a", 0.5644, 0.1274, 0.2178], ["H", "1a", 0.6249, 0.4867, 0.2266], ["H", "1a", 0.6481, 0.8761, 0.358], ["H", "1a", 0.7122, 0.5687, 0.588], ["H", "1a", 0.7184, 0.4745, 0.8088], ["H", "1a", 0.7547, 0.7942, 0.0651], ["H", "1a", 0.7578, 0.3021, 0.658], ["H", "1a", 0.7984, 0.1553, 0.894], ["H", "1a", 0.8779, 0.2062, 0.2654], ["H", "1a", 0.9242, 0.5306, 0.2546], ["H", "1a", 0.9518, 0.0066, 0.7836], ["H", "1a", 0.9649, 0.9764, 0.4098], ["H", "1a", 0.9931, 0.8971, 0.9865], ["O", "1a", 0.0753, 0.5476, 0.9423], ["O", "1a", 0.1886, 0.3989, 0.194], ["O", "1a", 0.2413, 0.9105, 0.2288], ["O", "1a", 0.389, 0.2153, 0.4894], ["N", "1a", 0.1557, 0.0936, 0.1557], ["N", "1a", 0.305, 0.65, 0.3046]]}}, "values": {"formation_energy_eV_per_atom": -0.135, "energy_above_hull_meV_per_atom": 173, "cohesive_energy_eV_per_atom": 5.1, "band_gap_eV": 2.94, "gap_is_direct": true, "least_direct_gap_eV": 2.94, "density_g_per_cm3": 1.35, "volume_Å3_per_atom": 9.2, "magnetic_order": "none", "covalent_groups_of_non_metals_per_formula_unit": {"C16H15NO2": 1}, "dimensions_of_bonding": 0, "is_polar": true, "nearest_neighbours_Å": {"H–N": 1.02, "C–H": 1.08, "C–O": 1.22, "C–C": 1.38}, "neighbours": {"C1 and C10": "1 H at 1.09 Å, 1 N at 1.46 to 1.47 Å and 2 C at 1.51 to 1.52 Å", "C2, C3, C11, C12, C13, C14, C15, C17, C19, C20, C21, C22, C23, C24, C25, C27, C29, C30, C31 and C32": "1 H at 1.08 to 1.09 Å and 2 C at 1.38 to 1.40 Å (C–C–C 120 to 121°)", "C4 and C8": "1 O at 1.22 Å and 2 C at 1.47 to 1.53 Å", "C5 and C9": "3 H at 1.09 Å and 1 C at 1.52 Å", "C6 and C7": "1 O at 1.24 Å, 1 N at 1.33 Å (O–C–N 125 to 126°) and 1 C at 1.53 Å", "C16, C18, C26 and C28": "3 C at 1.39 to 1.52 Å", "H1, H2, H3, H4, H5, H6, H9, H10, H11, H12, H13, H14, H15, H16, H17, H18, H19, H20, H21, H22, H23, H24, H25, H26, H27, H28, H29 and H30": "1 C at 1.08 to 1.09 Å", "H7 and H8": "1 N at 1.02 Å, facing 1 O at 1.80 Å (N–H···O 162°)", "O1, O2, O3 and O4": "1 C at 1.22 to 1.24 Å", "N1 and N2": "1 H at 1.02 Å and 2 C at 1.33 to 1.47 Å (C–N–C 122 to 124°)"}, "lowest_mixture_of_other_formulas": [{"formula": "C", "share_of_atoms": 0.412}, {"formula": "CH4", "space_group": "I-43m", "share_of_atoms": 0.294, "formation_energy_eV_per_atom": -0.258, "structure_is_from": "the Materials Project"}, {"formula": "NH3·H2O", "space_group": "Pbca", "share_of_atoms": 0.206, "formation_energy_eV_per_atom": -0.675}, {"formula": "H2O", "space_group": "R-3", "share_of_atoms": 0.088, "formation_energy_eV_per_atom": -1.067, "structure_is_from": "the Materials Project"}], "energy_above_that_mixture_meV_per_atom": 173}, "measured": ["Measured at 299 K: a = 8.593 Å, b = 9.761 Å, c = 10.054 Å, α = 93.32°, β = 114.45° and γ = 113.75° (Bakowicz and Turowska-Tyrk, Acta Crystallographica C, 2009; COD 2017257). The relaxed volume is 7.6% smaller. In the measured cell, the relaxed fractional coordinates put the farthest atom 0.49 Å from its measured place. One C atom's nearest N in the measured crystal lies at 1.30 Å, and in the relaxed one those two lie 1.33 Å apart. Either the calculation or the measurement may be at fault, since published coordinates are often much less sure than the cell."], "notes_on_the_results": {"notes": ["DFT reaches this structure both by itself and after a learned potential has taken the relaxation's first steps. No distortion of lower symmetry was looked for, except any that an order of spins or orbitals brings, so the crystal may be unstable against one.", "Its volume ends 8% smaller than in the measured structure from which it began. The calculation leaves out thermal and zero-point expansion.", "The strongest bonds, judged by their lengths, form separate C₁₆H₁₅O₂N groups, and the shortest contact between those is H–O at 1.80 Å. Between atoms other than H it is O–N at 2.79 Å.", "No moments survive from a start with parallel spins.", "The band gap is direct, at the zone-boundary point k = (−0.5, 0.5, 0.5). The valence bands are as high at the zone-boundary point k = (0.5, −0.5, 0), to within 0.01 eV. Here k is in the reciprocal axes of the conventional cell."]}, "run_times": {"relaxation_and_ground_state": ["The learned potential PET-MAD, first guess at the structure, which DFT may not use (68 atoms): 2.0 min on 4 vCPUs (AMD EPYC).", "r²SCAN+rVV10 single point, 2 runs (68 atoms, spin-polarised): 40 s (18 k-points) and 58 s (3×3×3 k-mesh) on 16 vCPUs (Intel Xeon).", "r²SCAN+rVV10 relaxation, 3 runs (68 atoms): from 57 s (12 k-points, 17 steps) to 1.7 min (18 k-points, 14 steps) on 16 vCPUs (Intel Xeon), summing to 4.2 min.", "r²SCAN+rVV10 single point with band energies, 3 runs (68 atoms, 3×3×3 k-mesh): from 32 s (bands at 15 k-points) to 87 s (bands at 98 k-points) on 16 vCPUs (Intel Xeon), summing to 2.8 min.", "Together these used 2.4 vCPU-hours."]}}